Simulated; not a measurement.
{"formula": "La5MgIn3", "space_group": "P6_3/mcm", "property": "orbital make-up of the electronic states", "method": {"name": "r²SCAN, with Löwdin's projections of the states", "program": "our DFT code", "known_error": "In our tests on 61 crystals, our DFT code and VASP agreed within 0.05 eV on a centre and 1 point on a share nine times in ten, but another choice of orbitals often changes a share by 10 to 60% of itself, and typically moves a centre by 0.1 eV, or by 0.3 for an early metal's d and 0.7 for a metal's p."}, "notes": ["Our DFT code projects the states on free atoms' orbitals, made orthogonal by Löwdin's method, and our own script averages over energy, so counts and shares are approximate.", "A shell's centre is the mean energy of the middle 80% of its filled states, over all its element's atoms, and its marks are the means around their 10% and 90% points. Its count includes its share of the bonds, so a formally empty shell has one too.", "Energies are from the Fermi level, and states are counted down to −12 eV, or −17 for La 5d, In 5s and In 5p. A shell may have gaps between its marks, so its centre is a mean and needn't be a level. Weight in a distant band can pull a mark far out, and the centre too.", "Densities of states are of both spins, and are converged to about 5%, except beside narrow peaks and in dips. Those at the Fermi level are averaged over about 0.1 eV, so beside a steep edge they take in its tail.", "The rest of the states lies in shells that aren't named, such as most elements' outer s, or in no orbital, as between the atoms. Most metals' empty p shells aren't projected on, so their neighbours' counts and shares take in part of that weight.", "The d shell of La is wide enough to take in part of the neighbours' states, so its weight in the filled states and at the Fermi level can be too high.", "The f shell of La is empty in the free atom, so its count is mixed in from other states, and its weight in the filled states and at the Fermi level depends much on the projection.", "These states are calculated without spin–orbit coupling, which would split In 5p."], "caution": "The crystal's structure or ground state is in some doubt; see the notes after the results.", "structure": {"cell": {"a": 9.801, "c": 6.934}, "sites": [["La", "4d", "1/3", "2/3", 0], ["La", "6g", 0.3126, 0, 0.25], ["Mg", "2b", 0, 0, 0], ["In", "6g", 0.6523, 0, 0.25]], "relaxed_in": "r²SCAN", "starting_structure": "a calculated one from the Alexandria database"}, "values": {"filled_shells": {"La 5d": {"electrons_per_atom": 2.2, "centre_eV": -1.3, "lower_mark_eV": -4.3, "upper_mark_eV": -0.3}, "La 4f": {"electrons_per_atom": 0.1, "centre_eV": -0.8, "lower_mark_eV": -2.8, "upper_mark_eV": -0.2}, "In 5s": {"electrons_per_atom": 1.2, "centre_eV": -5.2, "lower_mark_eV": -5.7, "upper_mark_eV": -4.1}, "In 5p": {"electrons_per_atom": 2.2, "centre_eV": -1.19, "lower_mark_eV": -2.4, "upper_mark_eV": -0.4}}, "states_at_the_fermi_level_per_eV_per_atom": 0.72, "mean_states_per_eV_per_atom_in_ranges_from_the_fermi_level": {"−1.5 to 0 eV": 1.01, "−0.3 to 0 eV": 0.78, "0 to 0.3 eV": 1.1, "0 to 1.5 eV": 1.06}, "shares_at_the_fermi_level_percent": {"La 5d": 70, "In 5p": 16, "La 4f": 7, "In 5s": 1, "the rest": 6}, "states_at_the_fermi_level_per_eV_per_atom_of_its_element": {"La 5d": 0.91, "La 4f": 0.091, "In 5s": 0.017, "In 5p": 0.35}}, "ground_state": {"method": "r²SCAN", "program": "our DFT code", "energy_above_hull_meV_per_atom": 40, "magnetic_order": "antiferromagnetic"}, "notes_on_the_results": {"notes": ["Within 1.5 eV of the Fermi level the density of states, per eV and atom and averaged over about 0.1 eV, is highest (1.81) at the upper end of that range. Within 1.5 eV of the Fermi level it is lowest (0.58) at the lower end of that range.", "The remaining notes are on the crystal's structure and ground state.", "DFT often gives a metal weak moments that the real one lacks, so this one's may not be real."]}, "run_times": {"this_property": ["Our DFT code, r²SCAN single point with density of states (18 atoms, 5×5×5 k-mesh, 640-point k-mesh for the density of states, spin-polarised): 4.6 min on 16 vCPUs (AMD EPYC)."]}}